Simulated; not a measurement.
{"formula": "ScInS3", "space_group": "Cmc2_1", "property": "point defect", "of": {"defect": "Zr on Sc's site"}, "method": {"name": "HSE06 supercell at one k-point, with the atoms held where r²SCAN+rVV10 left them after a search in PBEsol, and corrected for its size", "program": "VASP 6.6.1, with our DFT code for the band gap and the permittivities, and pydefect 0.10.1 for the correction"}, "notes": ["Charges from +1 to −3 were calculated, in a supercell of 50 atoms whose images lie 10.0 Å apart. There, at one mean-value k-point, away from Γ, VASP relaxed 19 defect structures with PBEsol, and then, with r²SCAN+rVV10, the best at each charge that the defect held. A relaxation stops, often at its first step in the second functional, once it is predicted to gain under 4 meV more in the first or 8 meV in the second, and that gain is counted. One that runs out of steps may have up to 50 meV left. The size correction (after Kumagai and Oba) uses a static permittivity of 7.9 to 15.0 by axis.", "VASP then ran HSE06 on four of the defect's structures and on the perfect cell, with the atoms held. Those are the states that were stable in r²SCAN or might become so, with any other spin that lay lowest in PBEsol but that neither of the two could hold, and the hybrid hasn't tested any other charge. The valence-band top is the perfect cell's highest level, moved by r²SCAN's step from its k-point to the true top, and the gap of 2.7 eV is HSE06's by our DFT code.", "Only the nearest neighbours are listed, so longer bonds may be left out.", "The remaining notes are on the crystal's structure and ground state.", "The gap in r²SCAN+rVV10 is typically 20 to 30% too narrow, by our tests."], "caution": "Some of these results are doubtful; see the notes after them.", "values": {"host_band_gap_eV": 2.67, "stable_charges": [1, 0, -1], "transition_levels": [{"charges": "+1/0", "above_valence_band_eV": 2.0, "below_conduction_band_eV": 0.67}, {"charges": "0/-1", "above_valence_band_eV": 2.14, "below_conduction_band_eV": 0.54}]}, "structure": {"cell": {"a": 3.87, "b": 19.009, "c": 6.332}, "sites": [["Sc", "4a", 0, 0.1698, 0], ["In", "4a", 0, 0.3897, 0.0615], ["S", "4a", 0, 0.0602, 0.7466], ["S", "4a", 0, 0.2738, 0.2669], ["S", "4a", 0, 0.3924, 0.682]], "relaxed_in": "r²SCAN+rVV10", "starting_structure": "a calculated one from the Alexandria database"}, "ground_state": {"method": "r²SCAN+rVV10", "program": "our DFT code", "energy_above_hull_meV_per_atom": 52, "magnetic_order": "none"}, "notes_on_the_results": {"notes": ["As the Fermi level rises through the gap, the defect's charge goes from +1 to 0, then −1. (+1/0) lies 2.00 eV above the valence-band top and 0.67 eV below the conduction-band bottom. (0/−1) lies 2.14 eV above the valence-band top and 0.54 eV below the conduction-band bottom.", "Counting from the valence-band top, the study from r²SCAN+rVV10's energies, in the same gap, has (+1/0) at 1.96 eV; (0/−1) at 2.03 eV. That study's energy at a charge of 0 isn't plain r²SCAN's, whose self-interaction tends to spread a carrier. The trapped electron's energy is taken from its orbital, as calculated in the same structure without that carrier.", "At a charge of +1, it has 6 S at 2.53 to 2.65 Å, where Sc had 6 S at 2.54 to 2.66 Å. At a charge of 0, with one unpaired electron and 67% of the atoms' spin on one Zr, it has 6 S at 2.52 to 2.67 Å, where Sc had 6 S at 2.54 to 2.66 Å. At a charge of −1, it has 6 S at 2.54 to 2.77 Å and 1 In at 2.96 Å, where Sc had 6 S at 2.54 to 2.66 Å, and lies 0.4 Å off the site, and one In atom has moved 0.9 Å towards the defect's site.", "With self-interaction taken out, the study in r²SCAN traps an electron 0.71 eV from the conduction-band bottom, at a charge of 0. Methods can differ by half an eV or more on such a carrier, even on one structure.", "At a charge of −3 at least one starting structure didn't settle, or rearranged the whole cell, and is left out. Where Zr has a partly filled d or f shell, its levels are less sure, since its structures and spins come from semilocal functionals, and a hybrid too can misplace such a shell.", "The charge 0 is stable by only 0.07 eV, which is within this method's error, so it may not be stable at all. HSE06 often makes so wide a gap too narrow, by a few tenths of an eV or, in the widest, by over 2 eV, so levels may lie further from one edge or both than is given, and one just inside the true gap may be missed."], "on_the_method": {"known_error": "Twenty donors' levels were 0.13 eV from measured ones on average, but the eight deeper than 0.1 eV were 0.3 off and the worst 1.2."}}, "run_times": {"this_property": ["Our DFT code, r²SCAN single point, 2 runs (10 atoms): 6 s (36 k-points) and 12 s (200 k-points) on 4 vCPUs (AMD EPYC).", "Our DFT code, r²SCAN single point with band energies, 2 runs (10 atoms, 36 k-points): 6 s (bands at 14 k-points) and 23 s (bands at 62 k-points) on 4 vCPUs (AMD EPYC).", "Our DFT code, HSE06 single point with band energies (10 atoms, 36 k-points, bands at 1 k-point): 43 s on 16 vCPUs (AMD EPYC).", "Our DFT code, r²SCAN single point with band energies (10 atoms, 135 k-points, bands at 4 k-points): 14 s on 4 vCPUs (AMD EPYC).", "Our DFT code, r²SCAN DFPT Γ-point phonons, permittivity and Born charges with their ground state (10 atoms, 60 k-points, further k-points of its own for the field's response): 54 s on 16 vCPUs (AMD EPYC).", "pydefect, finite-size charge corrections, 30 runs: 2 to 4 s each on 4 vCPUs (AMD EPYC), summing to 74 s.", "Its runs, timed or not, include those on the perfect crystal, and the semilocal search for the defect's structures."]}}